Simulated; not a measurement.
{"formula": "PbSe", "space_group": "Fm-3m", "property": "shifts of the vibrations at Γ with pressure", "method": {"name": "harmonic modes at Γ, from force constants by displacements in r²SCAN+rVV10, in cells with 2% less and more volume, with the shape and atoms relaxed", "program": "The DFT code, with our own scripts for the modes and their slopes", "known_error": "In our tests on 14 insulators without moments, half of 62 measured slopes, all under 10 cm⁻¹ per GPa, were met within 0.4, and nine in ten within 1.1."}, "notes": ["A Grüneisen parameter is −d ln ν/d ln V, and a slope is that times the frequency over the bulk modulus, both at zero pressure and 0 K.", "Under 50 cm⁻¹ neither a Grüneisen parameter nor a slope counts as a value, since a small error in the forces can change them much.", "In our tests, two codes' Grüneisen parameters differed by up to 0.15 for lines above 170 cm⁻¹, and mostly by up to 0.4 for those from 90 to 150, and none under 90 was compared. For a line near 90 cm⁻¹ that pressure softens fast, they were −5.9 and −4.4.", "Polar modes are taken at their transverse frequencies.", "The vibrations are calculated without spin–orbit coupling, which can shift them with such heavy atoms.", "The remaining notes are on the crystal's structure and ground state.", "Without spin–orbit coupling, the gap in r²SCAN+rVV10 of a compound of Pb, Bi or Po can be far wider than the real one, as it is in PbTe and Bi₂Te₃.", "With spin–orbit coupling a gap in r²SCAN+rVV10 is usually too narrow, so it needn't be nearer the real one than the gap without."], "values": {"highest_mode_slope_cm-1_per_GPa": null, "highest_mode_gruneisen_parameter": null, "least_gruneisen_parameter_of_modes_from_50_cm-1": null, "modes": [{"frequency_cm-1": 44, "symmetry": "T1u", "allowed_in": "infrared", "gruneisen_parameter": null, "slope_cm-1_per_GPa": null, "kinetic_energy_and_motion": "Se 72%, Pb 28%"}], "bulk_modulus_GPa": 54}, "measured": ["Measured: bulk modulus 48.5 GPa.", "Measured: bulk modulus 47.7 GPa (cubic, from elastic constants).", "Measured: bulk modulus 54.1 GPa."], "structure": {"cell": {"a": 6.14}, "sites": [["Pb", "4a", 0, 0, 0], ["Se", "4b", 0.5, 0.5, 0.5]], "relaxed_in": "r²SCAN+rVV10", "starting_structure": "a measured one from the Crystallography Open Database"}, "ground_state": {"method": "r²SCAN+rVV10", "program": "dft", "energy_above_hull_meV_per_atom": 0, "magnetic_order": "none"}, "notes_on_the_results": {"notes": ["A separate calculation of its harmonic spectrum, by frozen waves, found no imaginary mode at its own wavevectors.", "The remaining notes are on the crystal's structure and ground state.", "An estimate puts this formula's other structure higher. It rests on a stored DFT result in the DFT code's r²SCAN+rVV10."]}, "run_times": {"this_property": ["r²SCAN+rVV10 relaxation in a fixed cell, 3 runs (2 atoms, 9×9×9 k-mesh, 1 step): 3 to 6 s each on 4 vCPUs, summing to 13 s.", "r²SCAN+rVV10 finite-difference Γ-point phonons with their ground state (2 atoms, 9×9×9 k-mesh): 10 s on 4 vCPUs (AMD EPYC).", "r²SCAN+rVV10 finite-difference Γ-point phonons with their ground state, 3 runs (2 atoms, 14×14×14 k-mesh): 7 to 14 s each on 16 vCPUs (AMD EPYC), summing to 33 s.", "Together these used 10 vCPU-minutes."]}}